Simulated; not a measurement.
{"series": "Loss of OiPr from Sn(OiPr)ₙ(NMe2)₄₋ₙ as a radical, in the gas", "what_changes": "the number of OiPr ligands, n", "about": "These values are gathered from the members' own records, and the series may have further members that aren't given here. A pair of members is compared in the methods that have both. The methods disagree on it if two put it in opposite orders, each by more than any stated margin, and it's otherwise too close to tell if one is within that margin. Signs are counted likewise. A percentage is null where the mean size is within the margin. Agreement between methods doesn't show that they're right.", "quantities": [{"quantity": "the reaction's enthalpy at 298 K, in kJ/mol", "methods_and_checks": ["Single points, in Gaussian bases, on PBE0-D3(BJ) structures, with shared vibrational and spin–orbit terms. CCSD(T) is in a triple-zeta basis, with MP2's correction to quadruple zeta. A member may never have been made. The check that follows covers only the members that are marked as within it. On 36 measured main-group bond enthalpies (nearly all to H, halogens or alkyls, and none of them to Ga or In), ωB97M-V is off by a mean of 10 kJ/mol (3.1%), and passes the marks that were set beforehand."], "members": [{"member": "Sn(NMe2)3(OiPr)", "ωB97M-V": 318.8, "PBE0-D3(BJ)": 288.7, "r²SCAN-D4": 266.7, "ωB97M(2)": 323.7, "CCSD(T)": 325.1}, {"member": "Sn(NMe2)2(OiPr)2", "ωB97M-V": 321.0, "PBE0-D3(BJ)": 291.8, "r²SCAN-D4": 271.8, "ωB97M(2)": 327.1, "CCSD(T)": 328.8}, {"member": "Sn(NMe2)(OiPr)3", "ωB97M-V": 318.6, "PBE0-D3(BJ)": 288.4, "r²SCAN-D4": 269.8, "ωB97M(2)": 325.4}, {"member": "Sn(OiPr)4", "ωB97M-V": 325.0, "PBE0-D3(BJ)": 302.6, "r²SCAN-D4": 292.3, "ωB97M(2)": 332.3}], "agreement": {"margin": 4.0, "all methods": {"on_each_member's_sign": {"agree": 4, "disagree": 0}, "on_each_pair's_order": {"agree": 2, "disagree": 0, "too_close_to_tell": 4}}, "PBE0-D3(BJ) against ωB97M-V": {"on_each_member's_sign": {"agree": 4, "disagree": 0}, "on_each_pair's_order": {"agree": 2, "disagree": 0, "too_close_to_tell": 4}, "mean_difference": -28.0, "mean_absolute_difference_as_percent_of_the_mean_size": 8.7, "mean_absolute_difference_in_changes_between_members_as_percent_of_their_mean_size": null}, "r²SCAN-D4 against ωB97M-V": {"on_each_member's_sign": {"agree": 4, "disagree": 0}, "on_each_pair's_order": {"agree": 2, "disagree": 0, "too_close_to_tell": 4}, "mean_difference": -45.7, "mean_absolute_difference_as_percent_of_the_mean_size": 14.2, "mean_absolute_difference_in_changes_between_members_as_percent_of_their_mean_size": null}, "ωB97M(2) against ωB97M-V": {"on_each_member's_sign": {"agree": 4, "disagree": 0}, "on_each_pair's_order": {"agree": 2, "disagree": 0, "too_close_to_tell": 4}, "mean_difference": 6.27, "mean_absolute_difference_as_percent_of_the_mean_size": 2.0, "mean_absolute_difference_in_changes_between_members_as_percent_of_their_mean_size": null}, "CCSD(T) against ωB97M-V": {"on_each_member's_sign": {"agree": 2, "disagree": 0}, "on_each_pair's_order": {"agree": 0, "disagree": 0, "too_close_to_tell": 1}, "mean_difference": 7.05, "mean_absolute_difference_as_percent_of_the_mean_size": 2.2, "mean_absolute_difference_in_changes_between_members_as_percent_of_their_mean_size": null}}}, {"quantity": "the length of the bond that breaks, in Å", "methods_and_checks": ["Relaxed in PBE0-D3(BJ), in the DFT code. On 33 measured gas-phase bond lengths, PBE0-D3(BJ) is off by a mean of 0.009 Å (0.5%), and passes the marks that were set beforehand."], "members": [{"member": "Sn(NMe2)3(OiPr)", "PBE0-D3(BJ)": 1.97}, {"member": "Sn(NMe2)2(OiPr)2", "PBE0-D3(BJ)": 1.972}, {"member": "Sn(NMe2)(OiPr)3", "PBE0-D3(BJ)": 1.962}, {"member": "Sn(OiPr)4", "PBE0-D3(BJ)": 1.952}]}]}